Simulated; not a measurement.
{"material": "amorphous Si₅₂B₃₄P₁₄ oxide", "family": "silicate glasses and oxynitrides", "design": {"base": "Si", "second": "P", "second_percent": 14, "third": "B", "third_percent": 34, "fourth": null, "fourth_percent": 0, "nitrogen": 0}, "nominal_atomic_percent": {"B": 11.72, "O": 65.52, "P": 4.83, "Si": 17.93}, "method": "One cell of this glass, which learned potentials quenched from the melt and DFT then relaxed. One cell's values scatter about the glass's. Springs kept the hot anions from pairing. So fast a quench leaves more disorder than a real glass has, and the composition may really crystallise or unmix. VASP then calculated the cells in r²SCAN+rVV10 at one k-point, without spin. A cell counts as relaxed if no force is over 0.15 eV/Å. A learned potential proposes how the ions follow a strain or a field, and directions in which it slides are pinned. That can leave one cell's modulus a fifth too high. The moduli are Voigt's averages, an upper bound. Neighbours are counted within 1.32 times the cation's usual distance to its three nearest anions, and their means are over the cations. The mean bond length averages each kind of bond's median. The formation energy is from the elements' crystals and molecules, whose runs had their own cutoff and k-meshes, with no correction. The electrons' responses are plain r²SCAN's. The spectrum is of independent electrons on a finer mesh, with the empty bands raised by HSE06's shift. Tauc's line is fitted where α is 30,000 to 200,000 per cm, and no gap is given where it ends well below the cells' lowest transitions. The index is at 633 nm, from ε∞ in a finite field, with that spectrum's dispersion.", "check_against_measurements": {"summary": "Against measurements on dense films and bulk glasses of oxides and oxynitrides, this method's mean error, and its root-mean-square error in a change, were: density 1% low and 5% (45 cases); Young's modulus 18% low and 21% (29 cases); index 1% high and 3% (34 cases); dielectric constant κ 3% low and 37% (76 cases); Tauc gap 13% low and 23% (31 cases, and 1 with no value). Over amorphous materials of all sorts, they were 1% high and 2% for 50 bond lengths, and 1% high and 13% for 53 coordination numbers. No formation energy or thermal conductivity was compared.", "properties": {"density": {"bar": "met", "least_change_taken_as_resolved": "12%"}, "Young's modulus": {"bar": "missed, with an error in a change of 21% (23% among films), against a bar of 11% and 64% for predicting no change", "least_change_taken_as_resolved": "26%"}, "refractive index": {"bar": "missed, with an error in a change of 4.1% among films, against a bar of 3.5% and 19% for predicting no change", "least_change_taken_as_resolved": "7%"}, "dielectric constant κ": {"bar": "missed, with an error in a change of 37% (45% among films), against a bar of 15% and 90% for predicting no change", "least_change_taken_as_resolved": "45%"}, "Tauc gap": {"bar": "missed, with an error in a change of 23%, against a bar of 9% and 39% for predicting no change", "least_change_taken_as_resolved": "26%"}, "mean bond length": {"bar": "missed, with an error in a change of 2.7% among films, against a bar of 2% and 22% for predicting no change", "least_change_taken_as_resolved": "4%"}, "mean coordination number": {"bar": "missed, with an error in a change of 13% (15% among films), against a bar of 10% and 69% for predicting no change", "least_change_taken_as_resolved": "17%"}}}, "atoms_in_the_cell": {"B": 11, "O": 63, "P": 5, "Si": 17}, "density_g_per_cm3": 2.228, "youngs_modulus_gpa": 40.539, "mean_coordination": 3.667, "mean_bond_length_angstrom": 1.541, "formation_energy_ev_per_atom": -2.697, "bulk_modulus_gpa": 22.42, "shear_modulus_gpa": 16.91, "failures": [], "structure_from_the_learned_potential": {"cubic_cell_side_angstrom": 10.937, "positions_angstrom": {"B": [[10.102, 6.28, 5.915], [10.021, 2.631, 0.227], [0.162, 1.556, 4.313], [10.352, 0.872, 2.045], [7.157, 0.558, 4.669], [6.928, 10.262, 10.773], [7.933, 3.599, 1.0], [8.68, 8.658, 10.543], [0.258, 10.539, 0.29], [5.485, 8.625, 0.882], [1.116, 3.781, 3.388]], "O": [[2.358, 4.765, 6.234], [0.441, 2.883, 4.127], [5.912, 9.336, 10.74], [9.113, 6.158, 2.15], [8.972, 8.46, 6.887], [10.756, 2.4, 10.027], [7.761, 2.73, 2.039], [8.193, 9.837, 0.045], [4.068, 0.305, 0.032], [6.498, 8.722, 7.46], [6.515, 8.167, 4.734], [4.292, 8.068, 6.057], [0.483, 10.199, 7.355], [1.666, 4.123, 10.7], [6.867, 10.51, 3.785], [10.427, 0.798, 3.394], [6.163, 8.73, 2.071], [6.161, 1.59, 7.645], [1.355, 3.599, 8.173], [7.732, 0.287, 5.877], [3.549, 2.645, 5.372], [6.934, 4.452, 0.655], [0.692, 7.953, 8.806], [7.047, 3.898, 6.495], [0.559, 0.947, 5.454], [6.903, 5.254, 4.243], [5.564, 1.217, 1.973], [2.338, 1.728, 9.654], [2.715, 5.902, 1.348], [9.003, 3.515, 0.154], [2.396, 10.054, 9.19], [2.514, 10.091, 5.58], [8.907, 5.667, 5.869], [2.306, 4.325, 3.838], [10.764, 6.714, 4.811], [10.349, 2.068, 1.417], [4.409, 7.816, 0.699], [10.836, 10.062, 9.985], [0.057, 7.878, 2.485], [1.542, 0.006, 0.546], [9.541, 7.95, 0.388], [6.56, 3.984, 9.06], [5.365, 3.531, 2.966], [0.133, 9.337, 4.774], [8.016, 10.438, 8.283], [4.778, 5.392, 10.726], [6.889, 1.837, 4.297], [5.071, 6.052, 2.45], [4.369, 5.048, 4.827], [6.664, 0.653, 10.643], [10.762, 6.228, 7.171], [0.246, 6.24, 0.611], [8.286, 8.182, 9.285], [2.224, 7.922, 4.047], [3.856, 4.203, 8.26], [1.755, 7.774, 6.558], [10.308, 10.657, 1.307], [5.044, 2.759, 10.8], [0.718, 4.268, 2.193], [4.375, 9.41, 3.876], [8.423, 2.163, 7.888], [2.014, 5.971, 8.342], [6.389, 6.357, 6.579]], "P": [[8.009, 8.902, 7.893], [2.529, 4.558, 7.791], [1.08, 7.027, 7.617], [3.212, 4.026, 5.081], [10.11, 6.997, 1.498]], "Si": [[7.608, 0.822, 7.398], [7.346, 5.309, 5.8], [5.306, 1.264, 0.374], [6.399, 2.31, 2.832], [0.892, 9.595, 8.775], [3.294, 8.806, 4.956], [5.955, 9.194, 3.603], [1.29, 2.934, 9.677], [5.465, 5.001, 3.586], [1.371, 5.125, 0.986], [5.795, 4.163, 10.476], [0.585, 7.95, 4.072], [4.257, 6.255, 1.063], [2.626, 0.281, 10.304], [0.922, 10.336, 5.79], [6.981, 3.032, 7.839], [5.886, 7.829, 6.191]]}}, "structure_relaxed_by_dft": {"cubic_cell_side_angstrom": 10.945, "positions_angstrom": {"B": [[10.11, 6.276, 5.93], [10.026, 2.623, 0.219], [0.163, 1.549, 4.318], [10.355, 0.863, 2.044], [7.157, 0.561, 4.683], [6.944, 10.288, 10.773], [7.948, 3.622, 0.985], [8.702, 8.678, 10.548], [0.254, 10.547, 0.282], [5.494, 8.644, 0.884], [1.122, 3.785, 3.394]], "O": [[2.378, 4.754, 6.243], [0.454, 2.875, 4.123], [5.927, 9.362, 10.755], [9.101, 6.15, 2.124], [8.983, 8.487, 6.889], [10.776, 2.378, 10.035], [7.767, 2.757, 2.03], [8.209, 9.858, 0.03], [4.072, 0.323, 0.037], [6.513, 8.709, 7.47], [6.516, 8.16, 4.739], [4.292, 8.066, 6.063], [0.484, 10.188, 7.359], [1.651, 4.124, 10.711], [6.85, 10.515, 3.81], [10.445, 0.787, 3.395], [6.171, 8.742, 2.075], [6.144, 1.593, 7.672], [1.358, 3.608, 8.176], [7.713, 0.295, 5.903], [3.573, 2.652, 5.371], [6.949, 4.479, 0.638], [0.718, 7.951, 8.816], [7.047, 3.888, 6.492], [0.557, 0.943, 5.464], [6.912, 5.261, 4.244], [5.587, 1.218, 1.971], [2.355, 1.742, 9.649], [2.706, 5.922, 1.337], [9.018, 3.523, 0.135], [2.402, 10.062, 9.201], [2.51, 10.085, 5.576], [8.912, 5.667, 5.901], [2.318, 4.324, 3.851], [10.768, 6.705, 4.821], [10.335, 2.06, 1.414], [4.412, 7.837, 0.7], [10.842, 10.053, 9.987], [0.043, 7.855, 2.491], [1.535, 0.032, 0.528], [9.548, 7.964, 0.403], [6.549, 3.994, 9.061], [5.373, 3.537, 2.967], [0.13, 9.332, 4.779], [8.003, 10.44, 8.3], [4.776, 5.408, 10.744], [6.916, 1.842, 4.289], [5.062, 6.061, 2.456], [4.379, 5.054, 4.833], [6.673, 0.674, 10.636], [10.77, 6.244, 7.191], [0.23, 6.242, 0.606], [8.308, 8.197, 9.287], [2.217, 7.912, 4.052], [3.856, 4.208, 8.283], [1.76, 7.762, 6.558], [10.315, 10.655, 1.304], [5.056, 2.778, 10.823], [0.729, 4.283, 2.201], [4.374, 9.396, 3.874], [8.414, 2.166, 7.911], [2.021, 5.968, 8.338], [6.389, 6.349, 6.58]], "P": [[8.019, 8.909, 7.9], [2.536, 4.559, 7.799], [1.089, 7.03, 7.624], [3.228, 4.029, 5.084], [10.103, 6.994, 1.493]], "Si": [[7.595, 0.822, 7.425], [7.354, 5.303, 5.805], [5.318, 1.276, 0.374], [6.416, 2.319, 2.829], [0.899, 9.597, 8.782], [3.291, 8.798, 4.957], [5.958, 9.191, 3.608], [1.291, 2.934, 9.68], [5.474, 5.01, 3.587], [1.364, 5.137, 0.983], [5.795, 4.184, 10.482], [0.575, 7.941, 4.075], [4.251, 6.278, 1.067], [2.637, 0.294, 10.303], [0.919, 10.337, 5.794], [6.971, 3.036, 7.846], [5.888, 7.825, 6.199]]}}, "run_times": ["melt and quench on the learned potential PET-MAD-S 1.6 (with VASP's single points, to correct its pressure), 6 runs (96 to 99 atoms): 5,435 to 10,470 s each on 4 vCPUs (AMD EPYC, Intel Xeon).", "r²SCAN+rVV10 relaxation in VASP, 6 runs (96 to 99 atoms): 317 to 633 s each on 16 vCPUs (AMD EPYC, Intel Xeon).", "r²SCAN response to a field in VASP, 4 runs (96 to 99 atoms): 724 to 1,707 s each on 16 vCPUs (AMD EPYC, Intel Xeon).", "r²SCAN response to a field in VASP (again, by damped steps, as the Born charges had missed their sum rule), 3 runs (96 to 99 atoms): 1,009 to 2,431 s each on 16 vCPUs (AMD EPYC, Intel Xeon).", "r²SCAN+rVV10 force constants in VASP, 4 runs (96 to 99 atoms): 358 to 1,059 s each on 16 vCPUs (AMD EPYC, Intel Xeon).", "r²SCAN+rVV10 elastic constants in VASP, 6 runs (96 to 99 atoms): 577 to 1,020 s each on 16 vCPUs (AMD EPYC, Intel Xeon).", "HSE06 levels in VASP, 4 runs (96 to 99 atoms): 152 to 296 s each on 16 vCPUs (AMD EPYC).", "r²SCAN optical spectrum in VASP, 4 runs (96 to 99 atoms): 327 to 551 s each on 16 vCPUs (AMD EPYC, Intel Xeon)."]}